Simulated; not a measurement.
{"formula": "SrBe2N2", "space_group": "I4/mcm", "property": "point defect", "of": {"defect": "S on N's site"}, "method": {"name": "r²SCAN supercell at one k-point, searched from several starting structures in PBEsol, corrected for its size, and set against HSE06's band edges", "program": "VASP 6.6.1, with our DFT code for the band edges and the permittivity, and pydefect 0.10.1 for the correction"}, "notes": ["Charges from +1 to −1 were calculated, in a supercell of 80 atoms whose images lie 10.9 Å apart. There, at one mean-value k-point, away from Γ, VASP relaxed ten defect structures with PBEsol, and then, with r²SCAN, the best at each charge that the defect held. A relaxation stops, often at its first step in the second functional, once it is predicted to gain under 4 meV more in the first or 8 meV in the second, and that gain is counted. One that runs out of steps may have up to 50 meV left. The size correction (after Kumagai and Oba) uses a static permittivity of 10.3 to 15.2 by axis.", "The remaining notes are on the crystal's structure and ground state.", "The gap in r²SCAN is typically 20 to 30% too narrow, by our tests."], "caution": "Some of these results are doubtful; see the notes after them.", "values": {"host_band_gap_eV": 3.06, "stable_charges": [1, 0], "transition_levels": [{"charges": "+1/0", "above_valence_band_eV": 3.02, "below_conduction_band_eV": 0.04, "kind": "shallow donor"}], "formation_energy_with_fermi_level_at_valence_band_top_eV": {"+1": 0.97, "0": 3.99}, "formation_energy_with_fermi_level_in_mid_gap_eV": 2.5, "growth_for_these_energies": {"favours_the_defect": "most", "chemical_potentials_from_elements_at_0_K_eV": {"S": -4.85, "N": -2.97}, "in_equilibrium_with": ["solid Be₃N₂ from the Materials Project", "solid SrBe₁₃ from the Materials Project", "solid SrS from the Materials Project"]}}, "structure": {"cell": {"a": 5.598, "c": 7.564}, "sites": [["Sr", "4a", 0, 0, 0.25], ["Be", "8h", 0.127, 0.627, 0], ["N", "8h", 0.3321, 0.8321, 0]], "relaxed_in": "r²SCAN", "starting_structure": "a measured one from the Crystallography Open Database"}, "ground_state": {"method": "r²SCAN", "program": "our DFT code", "energy_above_hull_meV_per_atom": 0, "magnetic_order": "none"}, "notes_on_the_results": {"notes": ["Aligned by the mean electrostatic potential, HSE06's valence-band top lies 0.67 eV below r²SCAN's, and its conduction-band bottom 0.07 eV above r²SCAN's, whose gap is 2.33 eV with the supercell's settings. Unless it is said below, a deep level stays put while those edges move, so its depth changes by that edge's shift.", "The level (+1/0) is shallow: no deeper state of its electron was found by a search that began in PBEsol, and a hydrogen-like model with a calculated band mass of 0.42 free-electron masses binds it by roughly 0.041 eV.", "At a charge of +1, it has 3 Be at 1.92 to 2.01 Å, where N had 3 Be at 1.62 to 1.67 Å.", "At a charge of −1 the extra electrons spread widely from each of the search's usual starting structures that settled in PBEsol, whose conduction band lies too low. So four distorted starting structures were relaxed again at a k-point where that band lies 0.38 eV higher. None gave a settled structure with those electrons localised in the gap. A DX centre isn't ruled out.", "N₂ is taken as no richer than at 1000 K and 1 bar, and all else is at 0 K. The supercell's shape and volume were held, and the strain around this S reaches its images, so the formation energies may be too high or too low.", "Only the nearest neighbours are listed, so longer bonds may be left out. HSE06 often makes so wide a gap too narrow, by a few tenths of an eV or, in the widest, by over 2 eV, so levels may lie further from one edge or both than is given, and one just inside the true gap may be missed. The edges' error also passes into the formation energies of charged states, and of those with a shallow or localised carrier."], "on_the_method": {"known_error": "Twenty donors' levels were 0.15 eV from measured ones on average, but the seven deeper than 0.1 eV were 0.4 off and the worst 1.4; formation energies were 0.5 eV off for Schottky and Frenkel pairs, nearly all in halides, and a like calculation of neutral oxygen vacancies was 0.8 eV off."}}, "run_times": {"this_property": ["Our DFT code, r²SCAN single point (10 atoms, 75 k-points): 5 s on 4 vCPUs (Intel Xeon 6975P-C).", "Our DFT code, HSE06 single point with band energies (10 atoms, 75 k-points, bands at 6 k-points): 44 s on 16 vCPUs (AMD EPYC).", "Our DFT code, r²SCAN single point with band energies (10 atoms, 6×6×6 k-mesh, bands at 4 k-points): 7 s on 4 vCPUs (Intel Xeon 6975P-C).", "Our DFT code, r²SCAN DFPT Γ-point phonons, permittivity and Born charges with their ground state (10 atoms, 5×5×5 k-mesh, further k-points of its own for the field's response): 14 s on 16 vCPUs (AMD EPYC).", "pydefect, finite-size charge corrections, 9 runs: 2 to 3 s each on 4 vCPUs (AMD EPYC), summing to 23 s.", "Its runs, timed or not, include those on the perfect crystal, and any on an element, but not those behind its hull of competing phases."]}}